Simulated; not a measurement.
{"formula": "Cr2Ni9Sn", "space_group": "P4/mmm", "property": "magnetic moments under pressure", "method": {"name": "r²SCAN, from cells of slightly less and more volume with the shape and atoms relaxed, at 0 K", "program": "dft", "known_error": "In our tests of r²SCAN on three strongly magnetic metals, the net moment's fall with pressure was within 12% of the measured one in two of them, but three times too small in YFe₂, and in 29 crystals whose d ln m/d ln V was 1 or more, another meta-GGA found no magnetic order in half, and typically differed by a factor of two in the rest."}, "notes": ["The values leave out spin–orbit coupling.", "The remaining notes are on the crystal's structure and ground state.", "r²SCAN puts the magnetic metals Cr, Fe and Co too low in energy beside many of their compounds, so one that has been made can seem unstable, most of all where that element is among its competing phases.", "r²SCAN can give a metal moments that are too large, or that the real one lacks, and can choose the wrong order."], "structure": {"cell": {"a": 3.589, "c": 10.715}, "sites": [["Cr", "2g", 0, 0, 0.3387], ["Ni", "1c", 0.5, 0.5, 0], ["Ni", "2e", 0, 0.5, 0.5], ["Ni", "2h", 0.5, 0.5, 0.3385], ["Ni", "4i", 0, 0.5, 0.1782], ["Sn", "1a", 0, 0, 0]], "relaxed_in": "r²SCAN", "starting_structure": "a calculated one from the Alexandria database"}, "values": {"log_moment_slope_with_log_volume": 2.19, "hydrostatic_bulk_modulus_GPa": 189}, "ground_state": {"method": "r²SCAN", "program": "dft", "energy_above_hull_meV_per_atom": 30, "magnetic_order": "ferromagnetic"}, "notes_on_the_results": {"notes": ["With 2% less and more volume (steps of 0.02 in ln V), and the shape and atoms relaxed, in the same magnetic order, the pressure changes by +3.97 and −3.59 GPa, which is a bulk modulus of 189 GPa. Each 1% of volume changes a by 0.34% and c by 0.32%.", "The integral of the spin density's size, which is 0.61 μB per atom, changes by −4.36% when squeezed and by +4.41% when stretched, so d ln m/d ln V is 2.19. The net moment changes by +0.014 and −0.005 μB per formula unit."]}, "run_times": {"this_property": ["r²SCAN relaxation in a fixed cell, 5 runs (12 atoms, 600 k-points, spin-polarised): from 41 s to 64 s (both of those: 3 steps) on 16 vCPUs (Intel Xeon), summing to 4.1 min."]}}